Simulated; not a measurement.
{"formula": "Ca3Cu6Si2", "space_group": "Im-3m", "property": "plasma frequency and Fermi velocity", "method": {"name": "r²SCAN", "program": "The DFT code and BoltzTraP2 26.3.1", "known_error": "In our tests on 28 metals, its plasma frequencies missed the measured ones by 13% in the median and were mostly too high, most of all in the magnets Fe and FeSn, at 1.7 and 2.6 times the measured."}, "notes": ["BoltzTraP2 interpolated the bands from 1496 irreducible k-points. The sums over the Fermi surface are at 300 K, without spin–orbit coupling. The plasma frequency is Drude's, unscreened. All electrons are taken to have one mean free path λ, which isn't calculated. Correlations that make electrons heavier are left out.", "These are the figures of the magnetic order that is given, and can change much with that order."], "values": {"plasma_frequency_eV": 2.9, "rms_fermi_velocity_1e5_m_per_s": 3.89, "resistivity_times_mean_free_path_1e-16_ohm_m2": 24.1}, "structure": {"cell": {"a": 8.999}, "sites": [["Ca", "12e", 0.2814, 0, 0], ["Cu", "24h", 0, 0.3287, 0.3287], ["Si", "8c", 0.25, 0.25, 0.25]], "relaxed_in": "r²SCAN", "starting_structure": "a calculated one from the Alexandria database"}, "ground_state": {"method": "r²SCAN", "program": "dft", "energy_above_hull_meV_per_atom": 22, "magnetic_order": "antiferromagnetic"}, "notes_on_the_results": {"notes": ["On their own k-mesh, these sums have 0.35 states per eV and atom at the Fermi level.", "The remaining notes are on the crystal's structure and ground state.", "Each spin is spread over several atoms or lies between them. The spin density's absolute value adds up to 0.48 μB per formula unit, and the moments within atomic spheres, without their signs, to 0.10. The state that counts as parallel spins has a net moment of 0.44 μB per formula unit. DFT often gives a metal weak moments that the real one lacks, so this one's may not be real."]}, "run_times": {"this_property": ["r²SCAN single point with band energies (44 atoms, 128 k-points, bands at 10 k-points, spin-polarised): 4.0 min on 4 vCPUs (Intel Xeon).", "r²SCAN single point with band energies, 34 runs (44 atoms, 128 k-points, spin-polarised): from 3.1 min (bands at 108 k-points) to 22 min (bands at 136 k-points) on 16 vCPUs (Intel Xeon), summing to 4.1 h.", "BoltzTraP2, band interpolation and Boltzmann transport, 6 runs (44 atoms): from 3 s (26 bands, 10 irreducible k-points) to 82 s (28 bands, 1,496 irreducible k-points) on 4 vCPUs, summing to 2.1 min.", "Together these used 66 vCPU-hours."]}}